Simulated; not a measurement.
{"formula": "NiAu3Bi8", "space_group": "R-3", "property": "Bader charges", "method": {"name": "r²SCAN+rVV10, with Bader's analysis of the density", "program": "our DFT code", "known_error": "In our tests on over 100 crystals, our DFT code's and VASP's mean charges of an element differed by 0.01 e in the median, and by about 0.3 e at most, in perchlorates, where our DFT code's match a calculation with all the electrons."}, "notes": ["Sites are numbered by element in the order of the structure's list, and are given only where an element's atoms differ by 0.05 e or more.", "A Bader charge is not an oxidation state: in a salt it's usually smaller, and in an alloy it also counts how the atoms share the space.", "Our own script averages the atoms' charges, and gives any maximum of the density on a bond between two like atoms of a non-metal or metalloid to those atoms.", "Electrons between the atoms, as in an electride, count as an atom's unless the density has a maximum there.", "The values leave out spin–orbit coupling."], "values": {"mean_charges_e": {"Ni": -0.28, "Au": -0.69, "Bi": 0.29}, "charges_of_unlike_sites_e": {"Bi1": 0.37, "Bi2": 0.26}, "mean_basin_volumes_Å3": {"Ni": 15.2, "Au": 25.1, "Bi": 28.4}}, "structure": {"cell": {"a": 9.624, "c": 11.881}, "sites": [["Ni", "3a", 0, 0, 0], ["Au", "9e", 0.5, 0, 0], ["Bi", "6c", 0, 0, 0.3726], ["Bi", "18f", 0.0047, 0.2382, 0.1181]], "relaxed_in": "r²SCAN+rVV10", "starting_structure": "a calculated one, made by putting other elements into a structure from the Materials Project or the Crystallography Open Database and relaxing it with the learned potential PET-OMat"}, "ground_state": {"method": "r²SCAN+rVV10", "program": "our DFT code", "energy_above_hull_meV_per_atom": 9, "magnetic_order": "none"}, "run_times": {"this_property": ["Our DFT code, r²SCAN+rVV10 single point with Bader charges (12 atoms, 250 k-points): 17 s on 16 vCPUs (AMD EPYC)."]}}